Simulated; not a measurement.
{"formula": "C", "space_group": "P6_3/mmc", "property": "surface energy and work function", "of": {"face": "(0 0 0 1)", "termination": "C, with C at 3.34 Å and C at 6.68 Å beneath it as cut"}, "method": {"name": "r²SCAN+rVV10 on a slab", "program": "dft", "known_error": "In our r²SCAN tests, work functions were 0.2 eV too low on average and up to 0.7 (37 faces of 16 crystals), and five elements' mean surface energies within 21% of measurement; compounds' are untested."}, "notes": ["The surface stress is rough: in our test on one face of a metal, it went from 0.8 to 1.9 N/m with the mesh and the thickness.", "Layers, chains or molecules can stay where the learned potential left them, with forces under the limit, so the outer atoms' moves are unsure.", "The cut breaks no bond between nearest neighbours.", "The slab is bare and stoichiometric. A learned potential (PET-OMat) chose its cut and starting positions, from which r²SCAN+rVV10 relaxed it. A reconstruction may have been missed, and no other thickness was tried.", "The remaining notes are on the crystal's structure and ground state.", "A crystal with this formula and space group has been made, but this one began from another, predicted structure, and needn't have the same arrangement of atoms."], "caution": "The crystal's structure or ground state is in some doubt; see the notes after the results.", "structure": {"cell": {"a": 2.455, "c": 20.453}, "sites": [["C", "2b", 0, 0, 0.25], ["C", "2c", "1/3", "2/3", 0.25], ["C", "4f", "1/3", "2/3", 0.0867], ["C", "4f", "1/3", "2/3", 0.5867]], "relaxed_in": "r²SCAN+rVV10", "starting_structure": "a calculated one from the Alexandria database", "slab": {"atoms": 12, "thickness_A": 20.5, "surface_cell": {"a": 2.46, "b": 2.46, "gamma": 120.0}}}, "values": {"surface_energy_J_per_m2": 0.18, "cleavage_energy_meV_per_A2": 22.2, "work_function_eV": 4.33, "tensile_surface_stress_averaged_over_directions_N_per_m": 0.0, "outer_atoms_move_out_from_slab_middle_A": {"C": 0.0}}, "measured": ["Measured on C (graphite, P63/mmc): surface energy 0.11 J/m² ((0001) face, basal plane, approximate).", "Measured on C (graphite): work function 4.47 eV ((0001) face, highly oriented pyrolytic graphite, tape-cleaved reference, UPS).", "Measured on C (graphite (HOPG), P63/mmc): work function 4.56 eV ((0001) face, UPS secondary electron cut-off)."], "ground_state": {"method": "r²SCAN+rVV10", "program": "dft", "energy_above_hull_meV_per_atom": 4, "magnetic_order": "none"}, "notes_on_the_results": {"notes": ["The remaining notes are on the crystal's structure and ground state.", "The crystal's relaxation moved far from the starting structure.", "The ground state's bands, in r²SCAN+rVV10, touch or overlap only slightly, and that functional can close a real gap.", "r²SCAN+rVV10 puts another form of this element lower, and its energy above the hull is measured from that."]}, "run_times": {"this_property": ["The learned potential PET-OMat, first guess at the structure, which DFT may not use (12 atoms): 9 s on 4 vCPUs (Intel Xeon).", "The learned potential PET-OMat, screening and relaxations of candidate slabs, 2 runs: 4.7 min (at most 128 atoms, 11 faces) and 7.9 min (at most 200 atoms, 3 faces) on 16 vCPUs (Intel Xeon).", "r²SCAN+rVV10 relaxation in a fixed cell (12 atoms, 225 k-points, cell with vacuum, 2 steps): 3 s on 16 vCPUs (AMD EPYC).", "r²SCAN+rVV10 single point (12 atoms, 484 k-points, cell with vacuum): 8 s on 4 vCPUs (Intel Xeon).", "r²SCAN+rVV10 single point (12 atoms, 1,936 k-points): 12 s on 16 vCPUs (Intel Xeon).", "r²SCAN+rVV10 single point with band energies (12 atoms, 484 k-points, bands at 32 k-points, cell with vacuum): 6 s on 16 vCPUs (Intel Xeon).", "Together these used 3.5 vCPU-hours."]}}